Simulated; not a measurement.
{"film": "amorphous CaMgSi₂O₆", "guest": "Ir", "charge": "+1", "method": "Plane-wave PAW DFT in our DFT code, at Γ, in fixed periodic cells with one added atom of the guest. Many starts were proposed by a learned potential, and r²SCAN found every structure here, with a cutoff of 330 eV, coarse grids and a held total spin. Energies are single points at those structures, with a free spin and the program's search for lower electronic states, in r²SCAN, r²SCAN+rVV10 and PBEsol at 570 eV, and in HSE06 and DD-PBE0 at 510 eV. (The cutoffs are smooth, and the program's warnings quote their upper ends, 10% higher.) Another method may prefer another site, spin or path than r²SCAN's. DD-PBE0 is PBE0 with 1/ε∞ of exact exchange, here 0.38. A full shell with a wide gap was tested for a magnetic state only in r²SCAN. There is no spin–orbit coupling, and no thermal or zero-point term. A cell's highest filled and lowest empty Kohn–Sham levels are given where they lie at the guest, shifted for its images, which can put them outside the gap.", "cells": "The film is modelled by 6 periodic cells, with no surface, which were chosen from 8 for a low energy, a wide gap and few dangling bonds. First the learned potential PET-MAD-S 1.6 quenched them from the melt at a median rate of about 70 K/ps, with springs to keep hot anions from pairing. r²SCAN, in an earlier build of our DFT code, then aged each by keeping whichever of over 100 local disturbances lowered it, and r²SCAN+rVV10 relaxed it to zero stress. This record uses 2 of them.", "check_against_measurements": "This film and charge haven't been checked. In the method's main check, which it missed, singly charged ions' barriers in SiO₂ and As₂Se₃ were about a quarter too low. Six looser comparisons were from 56% too low to 31% too high, and four disputed or doubtful measurements were missed by factors of 2 to 9.", "known_errors": "Cells' barriers scatter by a median 21% of their mean. A missed chain leaves a barrier too high, and a missed site too low. Searched twice as hard from another seed, 11 barriers under 2.8 eV moved by a mean of 7% (37% at worst). Higher ones are usually too high: 11 moved by a mean of 12% (39% at worst), mostly downwards. The RPA, at r²SCAN's structures, differed from 113 full shells' barriers by a mean of 4%, and VASP's r²SCAN from 14 barriers by 1%. In cells four times as large, 9 barriers at charge +1 moved by a mean of 1.4%, and 3 other saddles weren't found again. Real films have rarer and deeper traps, and other defects, than a few small cells do.", "film_alone": {"atoms_in_a_cell": {"Ca": 11, "Mg": 11, "O": 66, "Si": 22}, "density_g_per_cm3": 2.88, "r²SCAN_permittivity_at_Γ_as_a_median_of_three_cells": {"static": 7.91, "optical": 2.63}, "gap_at_Γ_eV": {"r²SCAN": 4.8, "r²SCAN+rVV10": 4.7, "PBEsol": 4.13, "HSE06": 5.9, "DD-PBE0": 7.95}}, "definitions": "A cell's barrier is the highest top on the lowest chain of hops found that takes the guest from its lowest site to a site at least 10 Å away, and counts from the lowest site. The search, in r²SCAN, pulled the guest from the low sites in many directions, ran elastic bands between some of them, converged the saddles that mattered, and relaxed to both sides of each. The other methods were run only at the first site and r²SCAN's one or two highest tops, so they can miss their own highest. It's that atom's own barrier, with no field and no other defect. The charge is the whole cell's, and the barrier has no correction for its images. The film's strain energy is that of its atoms as they stand, with the guest taken away, over the untouched film. Its lasting change compares the last site with the first, each emptied and relaxed. Two of the film's atoms count as bonded up to 0.33 Å over their covalent radii's sum, unless both are Si, Ge, B or P and they share two or more N, O or C neighbours. A bond is listed as broken or made only if their distance also changes by over 0.5 Å, and a metal's contacts with metals, Si or Ge aren't listed.", "this_charge's_mean_energy_over_the_stablest_at_mid-gap_eV": {"r²SCAN": 0.0, "HSE06": 0.0}, "mean_barrier_eV": {"r²SCAN": 3.61, "r²SCAN+rVV10": 3.6, "PBEsol": 3.49, "HSE06": 3.62, "DD-PBE0": 3.68}, "methods_spread_percent_of_r²SCAN's": 5, "methods_agree_on_the_cells'_order": true, "rates": {"about": "log₁₀ of the rate a second of such a move, from each method's mean barrier, with an assumed prefactor of 10¹³ a second, no field, and the film and the charge unchanged. An error of 0.2 eV is 1.5 powers of ten at 400 °C.", "100 °C": {"r²SCAN": -35.8, "r²SCAN+rVV10": -35.6, "PBEsol": -34.1, "HSE06": -35.9, "DD-PBE0": -36.7, "r²SCAN's_slowest_and_fastest_cells": [-43.0, -28.4]}, "400 °C": {"r²SCAN": -14.0, "r²SCAN+rVV10": -14.0, "PBEsol": -13.1, "HSE06": -14.1, "DD-PBE0": -14.6, "r²SCAN's_slowest_and_fastest_cells": [-18.0, -10.0]}}, "by_cell": {"cell 1": {"search": "18 paths that a learned potential proposed, 474 pulls (30 of them drawing together atoms of the film that had lost a bond) and 19 bands met 354 sites and 69 converged saddles, in 23,811 force calls, of which the last 8,037 gained little or nothing. It had gone on from a lower site that was found after it first ended.", "barrier_eV": {"r²SCAN": 4.14, "r²SCAN+rVV10": 4.12, "PBEsol": 4.01, "HSE06": 4.28, "DD-PBE0": 4.4}, "r²SCAN": {"lowest_site": {"film's_bonds_changed": {"broken": {"Ca–O": 19, "Mg–O": 13, "Si–O": 3}, "made": {"Ca–O": 19, "Mg–O": 11, "Si–O": 3}}, "neighbours_Å": "O 1.99, O 2.04, O 2.14, O 2.15, Ca 3.02", "guest's_Bader_charge_e": 0.29, "cell's_moment_μB": 0, "highest_filled_level": {"over_the_film's_valence_edge_eV": 1.73, "share_on_the_guest": 0.73}, "film's_strain_energy_eV": 2.38, "atoms_within_3.6_Å_of_the_guest_xyz": "O -0.68 1.44 -1.20; O 1.70 0.06 -1.13; O 1.34 -1.37 0.95; O -1.92 0.37 0.88; Mg 0.51 -0.58 2.69; Mg -2.54 -1.21 -0.13; Si 2.49 1.42 -0.62; O 1.64 2.44 0.28; Ca 0.92 -2.56 -1.31; Si -2.27 1.66 -1.35; Si -1.80 0.80 2.45; Ca 0.49 0.39 -3.09; O -0.65 1.91 2.70; Si 1.16 -2.93 1.44; O -3.21 0.35 -1.40; O -1.35 -0.53 3.26"}, "highest_top": {"distance_from_the_lowest_site_Å": 9.0, "film's_bonds_changed_since_then": {"broken": {"Ca–O": 5}, "made": {"Ca–O": 6, "Mg–O": 1}}, "neighbours_Å": "O 2.00, O 2.04, O 2.04", "guest's_Bader_charge_e": 0.38, "cell's_moment_μB": 0.0, "guest's_Hirshfeld_moment_μB": 0.02, "highest_filled_level": {"over_the_film's_valence_edge_eV": 1.25, "share_on_the_guest": 0.7}, "lowest_empty_level": {"over_the_film's_valence_edge_eV": 2.58, "share_on_the_guest": 0.6}, "film's_strain_energy_eV": 3.76, "atoms_within_3.6_Å_of_the_guest_xyz": "O 0.89 0.48 -1.73; O 0.39 -0.50 1.94; O -1.89 -0.24 0.75; Si -2.58 -0.22 -0.75; Si 0.43 -0.65 -2.82; Ca 2.82 0.57 -0.54; O 2.28 -1.81 -0.34; O 0.41 -2.17 -2.22; Mg -2.05 1.37 1.96; O -2.46 1.17 -1.64; Ca 0.78 2.98 -0.90; Si 1.69 -0.05 2.87; O -2.49 -1.49 -1.77; Ca -1.25 -2.07 2.53; O -0.92 0.03 -3.44"}, "hops": [{"top_eV": 2.01, "neighbours_at_the_top_Å": "O 1.99, O 2.08, O 2.13, O 2.28", "next_site_eV": 0.35, "neighbours_there_Å": "O 1.96, O 2.04, O 2.15, O 2.27, Si 2.28", "guest_moves_Å": 0.7, "film's_largest_move_Å": 2.4}, {"top_eV": 3.02, "top_is": "the highest point of a pull or a band, as no saddle converged", "neighbours_at_the_top_Å": "O 1.88, O 1.95, Si 2.31, O 2.48, Ca 2.83", "next_site_eV": 1.61, "neighbours_there_Å": "O 2.06, O 2.07, O 2.13, O 2.16, Si 2.41, Ca 2.84, Ca 2.92", "guest_moves_Å": 2.3, "film's_largest_move_Å": 1.5}, {"top_eV": 3.99, "top_is": "the highest point of a pull or a band, as no saddle converged", "neighbours_at_the_top_Å": "O 1.92, O 1.98, Ca 2.86, Ca 2.93", "next_site_eV": 2.44, "neighbours_there_Å": "O 2.02, O 2.11, O 2.15, O 2.33, Ca 3.50", "guest_moves_Å": 1.4, "film's_largest_move_Å": 2.2, "lesser_sites_passed": 3}, {"top_eV": 3.68, "neighbours_at_the_top_Å": "O 2.01, O 2.10, O 2.58, Ca 2.85, Ca 3.05", "next_site_eV": 2.25, "neighbours_there_Å": "O 2.06, O 2.11, O 2.12, O 2.16", "guest_moves_Å": 2.6, "film's_largest_move_Å": 1.2, "lesser_sites_passed": 4}, {"top_eV": 3.48, "neighbours_at_the_top_Å": "O 2.05, O 2.10, O 2.17, O 2.43, Ca 2.79", "next_site_eV": 2.44, "neighbours_there_Å": "O 2.08, O 2.09, O 2.17, O 2.20, Ca 2.71", "guest_moves_Å": 1.6, "film's_largest_move_Å": 1.1, "lesser_sites_passed": 2}, {"top_eV": 4.14, "neighbours_at_the_top_Å": "O 2.00, O 2.04, O 2.04", "next_site_eV": 2.52, "neighbours_there_Å": "O 2.09, O 2.10, O 2.11, O 2.19, Mg 2.40", "guest_moves_Å": 2.8, "film's_largest_move_Å": 1.4, "lesser_sites_passed": 4}], "film's_bonds_changed_at_the_end": {"broken": {"Ca–O": 3, "Mg–O": 3}, "made": {"Ca–O": 3, "Mg–O": 4}}, "lasting_change_in_the_film_eV": 0.14}}, "cell 2": {"search": "26 paths that a learned potential proposed, 1114 pulls (66 of them drawing together atoms of the film that had lost a bond) and 45 bands met 552 sites and 156 converged saddles, in 48,834 force calls, of which the last 7,627 gained little or nothing. It had gone on from a lower site that was found after it first ended.", "barrier_eV": {"r²SCAN": 3.07, "r²SCAN+rVV10": 3.09, "PBEsol": 2.97, "HSE06": 2.96, "DD-PBE0": 2.96}, "r²SCAN": {"lowest_site": {"film's_bonds_changed": {"broken": {"Ca–O": 2, "Mg–O": 4, "Si–O": 3}, "made": {"Ca–O": 3, "Mg–O": 6, "Si–O": 1}}, "neighbours_Å": "O 2.05, O 2.08, O 2.13, O 2.15, Si 2.29", "guest's_Bader_charge_e": 0.34, "cell's_moment_μB": 0, "highest_filled_level": {"over_the_film's_valence_edge_eV": 0.68, "share_on_the_guest": 0.66}, "lowest_empty_level": {"over_the_film's_valence_edge_eV": 3.23, "share_on_the_guest": 0.49}, "film's_strain_energy_eV": 5.8, "atoms_within_3.6_Å_of_the_guest_xyz": "O -0.78 0.40 1.85; O -0.19 2.01 -0.49; O 1.04 0.10 -1.86; O -0.49 -2.07 0.32; Si 1.92 -0.72 1.02; Si 2.60 0.25 -1.42; Si -0.11 1.84 2.34; O 2.90 -1.02 -0.36; Si -1.65 2.40 -1.07; Ca -0.72 -0.76 -2.97; O -1.90 1.28 -2.24; O 1.74 -2.21 1.65; O 2.83 1.58 -0.43; O 1.17 2.53 1.72; Si -1.05 -3.12 -0.80; Mg 1.40 3.10 -0.17; O -2.75 2.00 0.12; O -3.33 -0.71 0.52; O 2.81 0.14 2.07; Mg -2.62 -0.28 2.43; Mg -0.27 -2.54 2.53"}, "highest_top": {"distance_from_the_lowest_site_Å": 9.0, "film's_bonds_changed_since_then": {"broken": {"Ca–O": 5, "Mg–O": 7, "Si–O": 1}, "made": {"Ca–O": 5, "Mg–O": 5, "Si–O": 3}}, "neighbours_Å": "O 1.99, O 2.05, O 2.12, Ca 2.73, Ca 2.76, Mg 2.89", "guest's_Bader_charge_e": 0.21, "cell's_moment_μB": 0, "highest_filled_level": {"over_the_film's_valence_edge_eV": 0.61, "share_on_the_guest": 0.65}, "lowest_empty_level": {"over_the_film's_valence_edge_eV": 2.22, "share_on_the_guest": 0.59}, "film's_strain_energy_eV": 2.44, "atoms_within_3.6_Å_of_the_guest_xyz": "O 1.27 -0.70 -1.35; O -0.88 1.85 -0.13; O -1.27 0.25 1.67; Si -2.16 0.97 0.49; Ca 2.06 -1.60 0.79; Si 0.13 -1.25 -2.45; Ca 0.91 1.10 2.36; Mg -2.08 -1.94 -0.48; O -2.90 -0.03 -0.54; Ca 0.25 2.02 -2.15; O -0.76 0.01 -2.97; O -0.71 -2.44 -1.79; O 0.18 -3.00 0.96; O 2.43 2.14 -1.23; O 2.95 1.27 1.29"}, "hops": [{"top_eV": 2.97, "neighbours_at_the_top_Å": "O 2.11, O 2.13, O 2.13, O 2.36, Mg 2.44, Ca 2.77, Ca 2.89", "next_site_eV": 1.41, "neighbours_there_Å": "O 2.11, O 2.12, O 2.12, O 2.12, Mg 2.56, Ca 2.80, Ca 2.80", "guest_moves_Å": 2.8, "film's_largest_move_Å": 2.4, "lesser_sites_passed": 5}, {"top_eV": 2.32, "top_is": "the highest point of a pull or a band, as no saddle converged", "neighbours_at_the_top_Å": "O 2.05, O 2.07, O 2.15, O 2.40, Ca 2.60", "next_site_eV": 0.99, "neighbours_there_Å": "O 2.04, O 2.11, O 2.18, O 2.18, Ca 2.96", "guest_moves_Å": 3.6, "film's_largest_move_Å": 0.9, "lesser_sites_passed": 7}, {"top_eV": 1.87, "neighbours_at_the_top_Å": "O 2.02, O 2.12, O 2.19, O 2.46, Ca 3.18", "next_site_eV": 0.97, "neighbours_there_Å": "O 2.00, O 2.04, O 2.08, O 2.22, Si 2.42, Ca 3.65", "guest_moves_Å": 1.8, "film's_largest_move_Å": 0.8, "lesser_sites_passed": 1}, {"top_eV": 1.83, "neighbours_at_the_top_Å": "O 1.99, O 2.04, O 2.26, Ca 3.03", "next_site_eV": 0.93, "neighbours_there_Å": "O 2.04, O 2.04, O 2.13, O 2.27, Ca 2.82", "guest_moves_Å": 1.6, "film's_largest_move_Å": 1.0, "lesser_sites_passed": 4}, {"top_eV": 2.37, "neighbours_at_the_top_Å": "O 1.98, O 1.99, O 2.22, Ca 2.72, Ca 2.81", "next_site_eV": 1.17, "neighbours_there_Å": "O 2.07, O 2.08, O 2.16, O 2.17, Ca 2.63, Ca 2.74", "guest_moves_Å": 2.5, "film's_largest_move_Å": 1.6, "lesser_sites_passed": 3}, {"top_eV": 3.07, "neighbours_at_the_top_Å": "O 1.99, O 2.05, O 2.12, Ca 2.73, Ca 2.76, Mg 2.89", "next_site_eV": 2.46, "neighbours_there_Å": "O 2.07, O 2.11, O 2.12, O 2.14, Si 2.35, Ca 2.74", "guest_moves_Å": 4.3, "film's_largest_move_Å": 2.0, "lesser_sites_passed": 9}], "film's_bonds_changed_at_the_end": {"broken": {"Ca–O": 10, "Mg–O": 7, "Si–O": 1}, "made": {"Ca–O": 7, "Mg–O": 7, "Si–O": 3}}, "lasting_change_in_the_film_eV": -0.44}}}, "run_times": ["further relaxations at one charge, in r²SCAN at the searches' cutoff, in our DFT code, 2 runs (111 atoms): 86 to 128 s each on one H100.", "a stretch of the search for hops, in r²SCAN at the searches' cutoff, in our DFT code, 8 runs (111 atoms): 394 to 2,223 s each on one H100.", "searches for saddles and their ends with a learned potential, and not DFT, 8 runs (111 atoms): 334 to 681 s each on one shared H100.", "saddles from proposed paths, in r²SCAN at the searches' cutoff, in our DFT code, 4 runs (111 atoms): 184 to 353 s each on one H100.", "relaxations of the film with the guest taken out, in r²SCAN at the searches' cutoff, in our DFT code, 4 runs (110 atoms): 219 to 550 s each on 4 vCPUs (AMD EPYC 9755).", "single points in r²SCAN, with the search for lower states, in our DFT code, 10 runs (110 to 111 atoms): 63 to 1,307 s each on 8 vCPUs (AMD EPYC 9755).", "single points in r²SCAN, then r²SCAN+rVV10, then PBEsol, with the search for lower states, in our DFT code, 6 runs (111 atoms): 285 to 1,068 s each on 8 vCPUs (AMD EPYC 9755).", "single points in HSE06, then DD-PBE0, with the search for lower states, in our DFT code, 6 runs (111 atoms): 31 to 111 s each on one H100.", "bands that could complete a lower chain, in r²SCAN at the searches' cutoff, in our DFT code (111 atoms): 88 s on one H100."]}